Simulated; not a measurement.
{"formula": "V5Si3", "space_group": "I4/mcm", "property": "relaxed structure and ground state", "method": {"name": "SCAN", "program": "VASP 6.6.1", "in_general": "The crystal is relaxed with density functional theory in VASP, a plane-wave PAW code, using SCAN, a meta-GGA functional, with spin. DFT starts from a learned potential's guess (PET-MAD or PET-OMat) where that lies near the starting structure, and from the starting structure too where the guess goes far. A few collinear magnetic orders are tried wherever a moment survives, and the relaxation keeps the starting symmetry unless such an order lowers it. All this is at 0 K, for perfectly ordered crystals, without zero-point energy, spin–orbit coupling, a Hubbard U or long-range dispersion forces. VASP gives the energies, forces and stresses, and our own optimiser moves the atoms and the cell, with the stress corrected for the finite cutoff."}, "structure": {"cell": {"a": 9.349, "c": 4.702}, "sites": [["V", "4b", 0, 0.5, 0.25], ["V", "16k", 0.0749, 0.2247, 0], ["Si", "4a", 0, 0, 0.25], ["Si", "8h", 0.1657, 0.6657, 0]], "relaxed_in": "SCAN", "starting_structure": "a measured one from the Crystallography Open Database", "before_relaxation": {"space_group": "I4/mcm", "cell": {"a": 9.429, "c": 4.756}, "sites": [["V", "4b", 0, 0.5, 0.25], ["V", "16k", 0.074, 0.223, 0], ["Si", "4a", 0, 0, 0.25], ["Si", "8h", 0.17, 0.67, 0]]}}, "values": {"volume_Å3_per_atom": 12.84, "density_g_per_cm3": 5.48, "formation_energy_eV_per_atom": -0.594, "band_gap_eV": 0.0, "magnetic_order": "antiferromagnetic", "net_spin_moment_μB_per_formula_unit": 0.0, "largest_atomic_spin_moment_μB": 0.58}, "measured": ["Measured at an unlisted temperature: a = 9.429 Å and c = 4.756 Å (Acta Chemica Scandinavica 9, 1107, 1955; COD 1539602). The relaxed volume is 2.8% smaller. In the measured cell, the relaxed fractional coordinates put every atom within 0.06 Å of its measured place."], "notes_on_the_results": {"notes": ["Relaxed V₅Si₃: space group I4/mcm, 16 atoms in the primitive cell, 12.84 Å³ per atom, 5.48 g/cm³", "Neighbours: V1 has 10 V (2 at 2.35 and 8 at 2.91 Å) and 4 Si at 2.49 Å. V2 has 6 Si at 2.47 to 2.70 Å and 9 V at 2.65 to 3.13 Å. Si1 has 2 Si at 2.35 Å and 8 V at 2.51 Å. Si2 has 10 V (2 at 2.47, 4 at 2.49 and 4 at 2.70 Å).", "Formation energy: −0.594 eV per atom, from bcc V (space group Im-3m, ferromagnetic in SCAN, unlike the real metal) and Si (space group Fd-3m).", "Magnetism: undecided, since the lowest states are too close to rank with confidence. The results here are for one of them, which is antiferromagnetic, with no net moment. Spins are opposed in all of the V2–V2 pairs at 2.65 Å and in all at 2.74 Å. The moments within atomic spheres, whose radii are about 0.4 of each atom's shortest bond and so grow with it, are V2 ±0.58 μB. DFT often gives a metal weak moments that the real one lacks, so these may not be real.", "This is the lowest state found from nine collinear starts. On the structure relaxed from parallel spins, rougher runs with fewer k-points give the states these energies in meV per magnetic atom, by the share of V2–V2 pairs that are opposed: this order (all at 2.65 Å), −0.7; no moments, 0. With each relaxed and with the full k-points, this state lies 2.3 meV per magnetic atom below the state without moments. The atoms that count as magnetic here are 4/5 of the V.", "Band gap (SCAN): none, so it is a metal. The density of states at the Fermi level, averaged over about 0.1 eV, is 0.37 per eV per atom."]}, "run_times": {"this_calculation": ["VASP, SCAN single point, 5 runs (16 atoms, light settings): from 7.3 min (24 k-points, spin-polarised) to 25 min (160 k-points, spin-polarised) on 4 vCPUs (AMD EPYC), summing to 77 min.", "VASP, SCAN single point, 8 runs: from 4.8 min (16 atoms, 320 k-points) to 71 min (16 atoms, 320 k-points, spin-polarised) on 16 vCPUs, summing to 3.2 h.", "The learned potential PET-OMat, finite-difference Hessian to precondition DFT's relaxation, 4 runs (16 atoms): 8 to 11 s each on 4 vCPUs (Intel Xeon), summing to 37 s.", "VASP, SCAN relaxation, 4 runs (16 atoms, 160 k-points): from 9.4 min (3 steps) to 2.1 h (spin-polarised, 4 steps) on 16 vCPUs, summing to 4.0 h.", "VASP, SCAN single point with band energies (16 atoms, 320 k-points, bands at 101 k-points, spin-polarised): 71 min on 16 vCPUs (Intel Xeon).", "Together these used 139 vCPU-hours."]}}